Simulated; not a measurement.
{"fragment": "Al(CH3CH(CH2)CH3)3Cl", "formula": "AlC12H27Cl", "abbreviations": {"CH3CH(CH2)CH3": "isobutyl, C4H9"}, "face": "RuAl(110)", "about": "Part of a network of reactions for the thermal atomic layer deposition of RuAl on itself. The slab was cut from the crystal at rev-vdW-DF2's lattice (a = 2.993 Å), and is 6.3 Å thick, with its lowest 50% of atoms held and Al and Ru outermost. In rev-vdW-DF2 its surface energy is 42% above that of the lowest face that was tried, (100), at chemical potentials midway between those of the film's equilibria with its two neighbouring solids. In rev-vdW-DF2's tests of this slab with Cl, CO and an adatom, a finer k-mesh than the energies' moved an energy of adsorption by up to 0.007 eV (0.4%), a wider cell (where the site was the same) by 0.01 eV (0.6%), and more held layers by 0.05 eV (2.7%), where the percentages are of those energies' mean size. The clean slab has no moment in rev-vdW-DF2, but r²SCAN+rVV10 has a magnetic state that is 1 meV an atom lower, which isn't used.", "method": "Plane-wave PAW DFT. rev-vdW-DF2 made the structures and vibrations, from starts that learned potentials proposed, and r²SCAN+rVV10, optB88-vdW and RPBE are single points on those structures. optB88-vdW is close kin to rev-vdW-DF2, so their agreement shows little, and RPBE has no dispersion, so it binds large fragments too weakly. A star marks what is adsorbed. Each fragment is alone in its cell on a clean face, where a film that grows is crowded and rough. Energies are electronic, with no zero-point energy unless they say so. The slab is Al56Ru56, with its lowest 56 atoms held, in a cell of 1.77 nm² by 27.5 Å, with a dipole correction. Its k-mesh is 2×2 shifted for structures and 3×3 shifted for energies, which are extrapolated from a Gaussian smearing of 0.2 eV. Each energy had a search for lower electronic states. rev-vdW-DF2's also tested for a magnet, and the other methods have spin only where it found one. Free molecules and solids were relaxed in rev-vdW-DF2 too, in cells and meshes of their own, and each method has one cutoff for them and the slab. Atoms count as bonded within 1.22 times the sum of their covalent radii plus 0.1 Å, and hollows of different stacking aren't told apart. Wavenumbers are with the slab held still, so by the reduced mass the stretch of a bond to one of its atoms is too low, by up to about half where that atom is much the lighter.", "search": "The learned potential PET-MAD relaxed 112 starts, which were made by docking it at random sites. It then tried 96 changes to the lowest. Another learned potential relaxed 144 more starts. DFT relaxed 4 of the proposed structures.", "known_errors": ["Against 9 binding energies of H, O and small molecules on Ru, Rh and Ir, derived from measurements, the mean absolute error was 0.33 eV (29% of the mean size) in rev-vdW-DF2, 0.49 (43%) in r²SCAN+rVV10, 0.33 (29%) in optB88-vdW and 0.29 (25%) in RPBE. In rev-vdW-DF2, all of them were too strong. RPBE's error is mostly that of NH₃ and two alkanes, which it binds too weakly or not at all. In rev-vdW-DF2, 7 differences between them of over 0.2 eV (0.61 on average) were 25% off, and 100% had the right sign. So rev-vdW-DF2 missed our pass mark (0.2 eV and 25%, with differences under 50% off and 85% right in sign). Trends between faces are barely tested. No measured case had a halogen, a precursor or a large ligand, or was on Mo or a compound.", "In all 26 whole reactions that were checked against tabulated enthalpies (of metal halides, carbonyls and RuO₄), all four methods put the way from the gaseous precursor to the film too far uphill, by a mean 1.6 to 1.9 eV a molecule (47% to 57% of the mean size). Their spread doesn't show this error, and how it's shared among the steps is unknown.", "A random 75 early fragments were searched again, about three times as hard and from another seed. In rev-vdW-DF2 that found a state over 0.1 eV lower (3% of a mean formation energy) in 6 of them, by at most 0.8 eV. The larger ones among them had had about 50 to 65 starts on PET-MAD, where later ones have 112."], "first_starts_that_became_something_else_on_PET-MAD": {"Al(CH3CH(CH2)CH3)3* + Cl*": 34, "Al(CH3CH(CH2)CH3)2* + CH3CH(CH2)CH3* + Cl*": 10, "Al(CH3CH(CH2)CH3)2Cl* + CH3CH(CH2)CH3*": 4, "Al(CH3CH(CH2)CH3)2Cl* + CH3C(CH2)CH3* + H*": 1, "others": 1}, "formation_energy_eV": {"reaction": "Al(solid) + 12 CH4(g) + HCl(g) → Al(CH3CH(CH2)CH3)3Cl* + 11 H2(g)", "rev-vdW-DF2": 4.63, "r²SCAN+rVV10": 5.25, "optB88-vdW": 4.19, "RPBE": 9.09, "range": "4.90 eV, 85% of their mean size (1.06 eV without RPBE)", "signs": "agree"}, "in_rev-vdW-DF2": {"bonded": "Cl to 1 Ru", "bonds_to_the_slab_Å": {"Cl41–Ru(s)": [2.45]}, "own_bonds_Å": {"Al1–C2": 2.0, "C2–C5": 1.54, "C5–C7": 1.53, "C5–C11": 1.53, "Al1–C15": 2.0, "C15–C18": 1.54, "C18–C20": 1.53, "C18–C24": 1.53, "Al1–C28": 2.06, "C28–C31": 1.52, "C31–H32": 1.16, "C31–C33": 1.53, "C31–C37": 1.53, "Al1–Cl41": 2.35}, "bader_charge_e": -0.54, "bader_charges_e": {"Al1": 2.27, "C2": -0.64, "C5": 0.08, "C7": 0.02, "C11": -0.0, "C15": -0.65, "C18": 0.09, "C20": 0.02, "C24": 0.01, "C28": -0.62, "C31": 0.07, "C33": 0.02, "C37": 0.02, "Cl41": -0.7}, "work_function_eV": {"clean": 4.91, "with_it": 4.78}, "d_band_centre_of_the_bonded_atoms_when_clean_eV": -0.83, "largest_move_of_a_slab_atom_Å": 0.13, "wavenumbers_cm-1": "35 43 47 53 61 68 78 85 96 115 119 129 136 143 149 151 164 170 216 222 236 257 263 274 280 289 320 332 351 363 372 375 380 421 442 481 552 572 601 610 647 722 777 788 797 827 875 876 895 919 926 937 942 944 945 956 996 1004 1015 1040 1044 1110 1122 1149 1153 1155 1159 1163 1188 1212 1229 1259 1274 1292 1295 1312 1328 1330 1347 1349 1359 1368 1383 1389 1393 1416 1420 1428 1429 1430 1432 1441 1442 1444 1447 1453 2239 2555 2601 2734 2848 2860 2883 2893 2896 2898 2915 2923 2926 2927 2932 2953 2962 2968 2980 2988 2991 2992 2996 3002 3003 3007 3023", "poses_and_their_eV_above_it_on_the_structures_mesh": [["Cl to 1 Ru", 0.0], ["C to 1 Ru; Cl to 1 Ru", 0.01], ["H to 1 Ru (×2); Cl to 1 Al and 2 Ru", 0.02], ["H to 1 Ru (×2); Cl to 1 Al and 2 Ru", 0.08]], "structure_Å": "Al1 0.00 0.00 3.94; C2 1.17 -1.52 4.51; H3 1.98 -1.14 5.16; H4 0.54 -2.15 5.18; C5 1.78 -2.42 3.42; H6 1.12 -2.43 2.52; C7 1.93 -3.88 3.86; H8 2.37 -4.50 3.05; H9 2.58 -3.95 4.74; H10 0.95 -4.31 4.12; C11 3.13 -1.86 2.96; H12 3.08 -0.80 2.70; H13 3.91 -1.98 3.74; H14 3.52 -2.46 2.08; C15 -0.69 1.22 5.36; H16 -1.58 0.68 5.75; H17 0.03 1.20 6.19; C18 -1.09 2.69 5.08; H19 -1.73 3.03 5.91; C20 0.12 3.62 5.04; H21 0.80 3.35 4.21; H22 -0.19 4.66 4.90; H23 0.70 3.56 5.98; C24 -1.92 2.85 3.80; H25 -1.31 2.61 2.91; H26 -2.28 3.88 3.68; H27 -2.80 2.19 3.79; C28 -1.40 -0.61 2.56; H29 -1.71 0.38 2.15; H30 -0.65 -1.15 1.90; C31 -2.58 -1.50 2.91; H32 -3.11 -1.83 1.93; C33 -3.66 -0.76 3.70; H34 -4.00 0.14 3.16; H35 -4.53 -1.40 3.87; H36 -3.27 -0.43 4.68; C37 -2.16 -2.80 3.60; H38 -1.39 -3.33 3.02; H39 -3.02 -3.48 3.72; H40 -1.75 -2.59 4.60; Cl41 1.38 1.29 2.54; Ru(s) 1.31 1.34 0.09"}, "run_times": ["a search for a fragment's poses with the learned potential PET-MAD (153 atoms): 2,086 s on 16 vCPUs (AMD EPYC).", "relaxations with a learned potential, and not DFT (153 atoms): 47 s on one shared H100.", "rev-vdW-DF2 relaxation of a slab, 5 runs (112 to 153 atoms): 59 to 617 s each on 16 vCPUs (AMD EPYC, Intel Xeon).", "rev-vdW-DF2 single point on a slab, with a search for lower electronic states, 4 runs (112 to 153 atoms): 66 to 1,169 s each on 16 vCPUs (AMD EPYC, Intel Xeon).", "r²SCAN+rVV10 single point on a slab, with a search for lower electronic states, 2 runs (112 to 153 atoms): 235 to 644 s each on 16 vCPUs (AMD EPYC, Intel Xeon).", "optB88-vdW single point on a slab, with a search for lower electronic states, 2 runs (112 to 153 atoms): 91 to 145 s each on 16 vCPUs (AMD EPYC, Intel Xeon).", "RPBE single point on a slab, with a search for lower electronic states, 2 runs (112 to 153 atoms): 67 to 84 s each on 16 vCPUs (AMD EPYC, Intel Xeon).", "rev-vdW-DF2 force constants of an adsorbate by finite differences in the DFT code, 7 runs (153 atoms): 1,130 to 4,341 s each on 16 vCPUs (AMD EPYC, Intel Xeon)."]}